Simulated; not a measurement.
{"formula": "C7H14Ag2N4S2", "space_group": "P-1", "property": "surface energy and band edges", "of": {"face": "(0 1 0)", "termination": "half a plane of H, with half a plane of H at 0.76 Å and H2NS at 0.96 Å beneath it as cut"}, "method": {"name": "r²SCAN+rVV10 on a slab", "program": "dft"}, "notes": ["The cut isn't flat, but goes round some atoms.", "The slab is bare and stoichiometric. A learned potential (PET-OMat) chose its cut and starting positions, from which r²SCAN+rVV10 relaxed it.", "The remaining notes are on the crystal's structure and ground state.", "r²SCAN+rVV10 puts Cu's and Ag's filled d levels too high, so such a compound's gap is typically 0.6 to 1.1 eV too narrow, and can close."], "caution": "Some of these results are doubtful; see the notes after them.", "structure": {"cell": {"a": 5.872, "b": 6.732, "c": 15.628, "alpha": 85.33, "beta": 84.55, "gamma": 79.87}, "sites": [["Ag", "2i", 0.0626, 0.2313, 0.0492], ["Ag", "2i", 0.145, 0.2695, 0.5239], ["C", "2i", 0.2466, 0.763, 0.3269], ["C", "2i", 0.3635, 0.8745, 0.7934], ["C", "2i", 0.3529, 0.6743, 0.576], ["C", "2i", 0.3951, 0.6521, 0.8224], ["C", "2i", 0.4079, 0.7776, 0.0499], ["C", "2i", 0.4168, 0.0648, 0.2528], ["C", "2i", 0.4606, 0.8443, 0.2867], ["N", "2i", 0.1283, 0.875, 0.4008], ["N", "2i", 0.1717, 0.5887, 0.8529], ["N", "2i", 0.3988, 0.2557, 0.9791], ["N", "2i", 0.4816, 0.2688, 0.4583], ["H", "2i", 0.0632, 1.0196, 0.3802], ["H", "2i", 0.0821, 0.5785, 0.8013], ["H", "2i", 0.1205, 0.7692, 0.2791], ["H", "2i", 0.2023, 0.4479, 0.8831], ["H", "2i", 0.2496, 0.8876, 0.4418], ["H", "2i", 0.2225, 0.9097, 0.7502], ["H", "2i", 0.2947, 0.6047, 0.35], ["H", "2i", 0.3088, 0.9644, 0.8495], ["H", "2i", 0.2787, 0.0891, 0.2085], ["H", "2i", 0.3572, 0.1625, 0.3061], ["H", "2i", 0.4095, 0.1761, 0.6656], ["H", "2i", 0.4797, 0.5633, 0.7687], ["H", "2i", 0.4619, 0.2491, 0.7662], ["H", "2i", 0.5079, 0.6202, 0.8753], ["S", "2i", 0.1166, 0.6006, 0.6216], ["S", "2i", 0.1391, 0.8228, 0.0918]], "relaxed_in": "r²SCAN+rVV10", "starting_structure": "a measured one from the Crystallography Open Database", "slab": {"atoms": 116, "thickness_A": 13.2, "surface_cell": {"a": 5.87, "b": 15.63, "gamma": 95.4}}}, "values": {"surface_energy_J_per_m2": null, "ionisation_energy_eV": null, "electron_affinity_eV": null}, "ground_state": {"method": "r²SCAN+rVV10", "program": "dft", "energy_above_hull_meV_per_atom": 166, "magnetic_order": "none"}, "notes_on_the_results": {"notes": ["More than 3.5 Å below the face, neighbouring atoms move 0.5 Å against each other as the slab relaxes, so it may no longer be a piece of this crystal. So its figures are unreliable, and none is given as a value.", "The cut breaks 2.2 Ag–S (2.77 Å) bonds per nm², besides 2.2 H···N (2.18 Å) hydrogen bonds, for the two new faces together.", "The remaining notes are on the crystal's structure and ground state.", "Its volume ends 7% smaller than in the measured structure from which it began. The calculation leaves out thermal and zero-point expansion."], "on_the_method": {"known_error": "None applies, since it gives no value."}}, "run_times": {"this_property": ["The learned potential PET-OMat, first guess at the structure, which DFT may not use (58 atoms): 26 s on 4 vCPUs (AMD EPYC).", "The learned potential PET-OMat, screening and relaxations of candidate slabs, 4 runs: from 6.7 min (at most 128 atoms, 1 face) to 20 min (at most 200 atoms, 6 faces) on 16 vCPUs (AMD EPYC), summing to 53 min.", "r²SCAN+rVV10 relaxation in a fixed cell, 4 runs (cell with vacuum): from 73 s (58 atoms, 9 k-points, 17 steps) to 1.8 min (116 atoms, 3 k-points, 14 steps) on 16 vCPUs (Intel Xeon), summing to 5.7 min.", "r²SCAN+rVV10 single point, 8 runs: from 6 s (58 atoms, 6 k-points, cell with vacuum) to 33 s (58 atoms, 12 k-points, cell with vacuum) on 16 vCPUs, summing to 2.7 min.", "r²SCAN+rVV10 single point with band energies, 3 runs (12 k-points): from 6 s (58 atoms, bands at 1 k-point) to 96 s (116 atoms, bands at 29 k-points, cell with vacuum) on 16 vCPUs, summing to 1.8 min.", "HSE06 single point with band energies (58 atoms, 12 k-points, bands at 2 k-points): 27 s on 32 vCPUs (Intel Xeon).", "HSE06 single point (58 atoms, 6 k-points, cell with vacuum): 68 s on 16 vCPUs (Intel Xeon).", "Together these used 17 vCPU-hours.", "These runs were for 3 cuts of its faces together."]}}